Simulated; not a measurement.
{"formula": "RbK2GdNb2O8", "space_group": "P-3m1", "property": "Bader charges", "method": {"name": "r²SCAN, with Bader's analysis of the density", "program": "our DFT code", "known_error": "In our tests on over 100 crystals, our DFT code's and VASP's mean charges of an element differed by 0.01 e in the median, and by about 0.3 e at most, in perchlorates, where our DFT code's match a calculation with all the electrons."}, "notes": ["Sites are numbered by element in the order of the structure's list, and are given only where an element's atoms differ by 0.05 e or more.", "A Bader charge is not an oxidation state: in a salt it's usually smaller, and in an alloy it also counts how the atoms share the space.", "Our own script averages the atoms' charges, and gives any maximum of the density on a bond between two like atoms of a non-metal or metalloid to those atoms.", "The remaining notes are on the crystal's structure and ground state.", "In a wide-gap oxide of Ti, V, Nb, Ta, Mo or W, the gap in r²SCAN is typically 0 to 15% below the measured edge of absorption, by our tests.", "r²SCAN can choose the wrong magnetic order, or give one to a crystal that really has none."], "caution": "The crystal's structure or ground state is in some doubt; see the notes after the results.", "values": {"mean_charges_e": {"Rb": 0.88, "K": 0.85, "Gd": 2.22, "Nb": 2.65, "O": -1.26}, "charges_of_unlike_sites_e": {"O1": -1.19, "O2": -1.29}, "mean_basin_volumes_Å3": {"Rb": 26.9, "K": 19.5, "Gd": 14.6, "Nb": 11.7, "O": 18.8}}, "structure": {"cell": {"a": 6.169, "c": 7.716}, "sites": [["Rb", "1a", 0, 0, 0], ["K", "2d", "1/3", "2/3", 0.3292], ["Gd", "1b", 0, 0, 0.5], ["Nb", "2d", "1/3", "2/3", 0.7705], ["O", "2d", "1/3", "2/3", 0.003], ["O", "6i", 0.1714, 0.8286, 0.6788]], "relaxed_in": "r²SCAN", "starting_structure": "a calculated one from the Open Quantum Materials Database"}, "ground_state": {"method": "r²SCAN", "program": "our DFT code", "energy_above_hull_meV_per_atom": 17, "magnetic_order": "ferromagnetic", "kind_of_order_is_decided_in_this_method": false}, "notes_on_the_results": {"notes": ["The remaining notes are on the crystal's structure and ground state.", "The magnetic order is undecided, since the lowest states are too close to rank with confidence.", "The gap depends on the order: in r²SCAN and on the same k-points, another state, with opposed spins and no net moment, has a gap that is 0.09 eV wider."]}, "run_times": {"this_property": ["Our DFT code, r²SCAN single point with Bader charges (14 atoms, 144 k-points, spin-polarised): 72 s on 4 vCPUs (Intel Xeon)."]}}